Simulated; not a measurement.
{"formula": "Ca4Pd2Au5", "space_group": "P2/m", "property": "orbital make-up of the electronic states", "method": {"name": "r²SCAN, with Löwdin's projections of the states", "program": "our DFT code", "known_error": "In our tests on 61 crystals, our DFT code and VASP agreed within 0.05 eV on a centre and 1 point on a share nine times in ten, but another choice of orbitals often changes a share by 10 to 60% of itself, and typically moves a centre by 0.1 eV, or by 0.3 for an early metal's d and 0.7 for a metal's p."}, "notes": ["Our DFT code projects the states on free atoms' orbitals, made orthogonal by Löwdin's method, and our own script averages over energy, so counts and shares are approximate.", "A shell's centre is the mean energy of the middle 80% of its filled states, over all its element's atoms, and its marks are the means around their 10% and 90% points. Its count includes its share of the bonds, so a formally empty shell has one too.", "Energies are from the Fermi level, and states are counted down to −12 eV. A shell may have gaps between its marks, so its centre is a mean and needn't be a level. Weight in a distant band can pull a mark far out, and the centre too.", "Densities of states are of both spins, and are converged to about 5%, except beside narrow peaks and in dips. Those at the Fermi level are averaged over about 0.1 eV, so beside a steep edge they take in its tail.", "The empty d shell of Ca is projected on for the shares, and not for the counts.", "The d shell of Ca is wide enough to take in part of the neighbours' states, so its weight at the Fermi level can be too high.", "These states are calculated without spin–orbit coupling, which would split Au 5d."], "caution": "Some of these results are doubtful; see the notes after them.", "values": {"filled_shells": {"Pd 4d": {"electrons_per_atom": 9.6, "centre_eV": -2.79, "lower_mark_eV": -4.4, "upper_mark_eV": -1.7}, "Au 5d": {"electrons_per_atom": 9.8, "centre_eV": -4.57, "lower_mark_eV": -5.6, "upper_mark_eV": -3.2}}, "states_at_the_fermi_level_per_eV_per_atom": 0.29, "mean_states_per_eV_per_atom_in_ranges_from_the_fermi_level": {"−1.5 to 0 eV": 0.31, "−0.3 to 0 eV": 0.29, "0 to 0.3 eV": 0.3, "0 to 1.5 eV": 0.42}, "shares_at_the_fermi_level_percent": {"Ca 3d": 30, "Pd 4d": 9, "Au 5d": 8, "the rest": 54}, "states_at_the_fermi_level_per_eV_per_atom_of_its_element": {"Ca 3d": 0.24, "Pd 4d": 0.14, "Au 5d": 0.052}}, "structure": {"cell": {"a": 7.245, "b": 3.972, "c": 8.49, "beta": 94.29}, "sites": [["Ca", "2m", 0.2581, 0, 0.5869], ["Ca", "2m", 0.2868, 0, 0.1297], ["Pd", "2n", 0.4172, 0.5, 0.3577], ["Au", "1b", 0, 0.5, 0], ["Au", "2n", 0.0406, 0.5, 0.3345], ["Au", "2n", 0.3412, 0.5, 0.8653]], "relaxed_in": "r²SCAN", "starting_structure": "a calculated one from the Alexandria database"}, "ground_state": {"method": "r²SCAN", "program": "our DFT code", "energy_above_hull_meV_per_atom": 38, "magnetic_order": "none"}, "notes_on_the_results": {"notes": ["Within 1.5 eV of the Fermi level the density of states, per eV and atom and averaged over about 0.1 eV, is highest (0.58) at +1.40 eV. Within 1.5 eV of the Fermi level it is lowest (0.26) at −0.55 eV.", "The rest of the states lies in shells that aren't named, such as most elements' outer s, or in no orbital, as between the atoms. At the Fermi level it is so large that the named shells are a poor description. Most metals' empty p shells aren't projected on, so their neighbours' counts and shares take in part of that weight."]}, "run_times": {"this_property": ["Our DFT code, r²SCAN single point with density of states, 2 runs (11 atoms, 225 k-points, 1,224-point k-mesh for the density of states): 43 to 64 s each on 16 vCPUs.", "Of these, the runs added for the analysis of the shells (methods run: r²SCAN) used 11 vCPU-minutes.", "Of these, the runs added for the analysis of the Fermi level (methods run: r²SCAN) used 17 vCPU-minutes.", "A calculation may also rest on runs that weren't added for it."]}}